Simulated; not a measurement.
{"formula": "Tl2PbZnF6", "space_group": "R-3", "property": "effective masses", "method": {"name": "r²SCAN without spin–orbit coupling or phonons, as the bare bands' conductivity masses, averaged over each edge's carriers at 300 K", "program": "The DFT code and BoltzTraP2 26.3.1", "known_error": "Without spin–orbit coupling, masses in compounds of Tl, Pb, Bi, Po or At can be far off, and in our tests on two lead chalcogenides were about four times the measured ones or more."}, "notes": ["A carrier's mass is the harmonic mean over directions.", "The distance to the next band is the least at one k-point, among the states within 0.1 eV of the edge.", "Spin–orbit coupling on its heavy atoms can change the masses markedly.", "Coordinates of k are in the reciprocal axes of the conventional cell.", "The remaining notes are on the crystal's structure and ground state.", "Without spin–orbit coupling, the gap in r²SCAN of a halide of Tl or Pb is typically about 10% too narrow.", "With spin–orbit coupling a gap in r²SCAN is usually too narrow, so it needn't be nearer the real one than the gap without."], "values": {"electron_mass_mₑ": 0.9, "electron_masses_by_direction_mₑ": {"in the ab plane": 1.5, "along c": 0.51}, "electron_density_of_states_mass_mₑ": 3.1, "effective_density_of_conduction_states_at_300_K_per_cm3": 1.4e+20, "conduction_bottom_at": "near k = (0.42, −0.21, 1.49)", "distance_to_the_next_conduction_band_eV": 0.74, "hole_mass_mₑ": 1.2, "hole_masses_by_direction_mₑ": {"in the ab plane": 1.1, "along c": 1.5}, "hole_density_of_states_mass_mₑ": 3.0, "effective_density_of_valence_states_at_300_K_per_cm3": 1.3e+20, "valence_top_at": "zone-boundary point k = (0, 0.5, 1)", "distance_to_the_next_valence_band_eV": 0.67}, "structure": {"cell": {"a": 6.384, "c": 14.556}, "sites": [["Tl", "6c", 0, 0, 0.2597], ["Pb", "3a", 0, 0, 0], ["Zn", "3b", 0, 0, 0.5], ["F", "18f", 0.0442, 0.4656, 0.2498]], "relaxed_in": "r²SCAN", "starting_structure": "a calculated one from the Alexandria database"}, "ground_state": {"method": "r²SCAN", "program": "dft", "energy_above_hull_meV_per_atom": 34, "magnetic_order": "none"}, "notes_on_the_results": {"notes": ["The remaining notes are on the crystal's structure and ground state.", "The crystal's relaxation began in space group P-1 with 10 atoms in the primitive cell, and ended within 0.03 Å of the higher symmetry of space group R-3."]}, "run_times": {"this_property": ["r²SCAN single point with band energies, 5 runs (10 atoms, 60 k-points): from 5 s (bands at 172 k-points) to 14 s (bands at 287 k-points) on 16 vCPUs, summing to 41 s.", "r²SCAN single point with band energies (10 atoms, 60 k-points, bands at 1 k-point): 6 s on 4 vCPUs (Intel Xeon).", "BoltzTraP2, band interpolation and Boltzmann transport (10 atoms, 3 bands, 690 irreducible k-points): 9 s on 4 vCPUs (AMD EPYC).", "Together these used 12 vCPU-minutes."]}}